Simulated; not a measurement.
{"formula": "K2SbO2(PO4)", "space_group": "Pnma", "property": "elastic stiffness", "method": {"name": "r²SCAN, from the stresses under strains of about 1% with the atoms relaxed, at 0 K", "program": "dft", "known_error": "In our tests of r²SCAN on semiconductors and insulators without moments, the bulk modulus was typically 6% from the measured one (167 crystals), and the shear modulus 4%, mostly too high (57)."}, "notes": ["The constants are the independent ones, in Voigt's notation, with x along a and y in the plane of a and b.", "The first three moduli are a polycrystal's, as Hill's means of Reuss's and Voigt's bounds, and they give the sound speeds and the Debye temperature. The hydrostatic bulk modulus is a single crystal's, in the limit of zero pressure. The minimum conductivity is Cahill's estimate of what vibrations alone would carry in the same solid fully disordered, at high temperature, and isn't the crystal's.", "An elastically stable crystal can still have unstable vibrations.", "The values leave out spin–orbit coupling.", "The remaining notes are on the crystal's structure and ground state.", "The gap in r²SCAN is typically 20 to 30% too narrow, by our tests."], "caution": "Some of these results are doubtful; see the notes after them.", "values": {"bulk_modulus_GPa": 45.7, "shear_modulus_GPa": 14.4, "young_modulus_GPa": 39.1, "poisson_ratio": 0.36, "elastically_stable": true, "elastic_constants_GPa": {"C11": 79.0, "C12": 28.5, "C13": 24.7, "C22": 182, "C23": 14.8, "C33": 55.7, "C44": 0.7, "C55": 14.3, "C66": 29.6}, "density_g_per_cm3": 3.54, "hydrostatic_bulk_modulus_GPa": 41.1, "bulk_modulus_bounds_GPa": [41.1, 50.3], "shear_modulus_bounds_GPa": [3.3, 25.5], "universal_anisotropy_index": 34, "bulk_over_shear_modulus": 3.17, "young_moduli_along_x_y_z_GPa": [65.3, 171, 47.8], "linear_compressibilities_along_x_y_z_per_TPa": [7.13, 3.25, 13.9], "longitudinal_sound_speed_km_per_s": 4.28, "transverse_sound_speed_km_per_s": 2.02, "mean_sound_speed_km_per_s": 2.27, "debye_temperature_K": 272, "minimum_lattice_thermal_conductivity_W_per_m_K": 0.75}, "measured": ["Measured: density 3.53 g/cm³ (orthorhombic, X-ray density from cell).", "Measured: density 3.5 g/cm³ (orthorhombic, directly measured density)."], "structure": {"cell": {"a": 9.422, "b": 5.909, "c": 11.027}, "sites": [["K", "4c", 0.1165, 0.25, 0.3405], ["K", "4c", 0.1724, 0.25, 0.6936], ["Sb", "4a", 0, 0, 0], ["P", "4c", 0.3046, 0.25, 0.0104], ["O", "4c", 0.0009, 0.25, 0.1177], ["O", "4c", 0.3286, 0.25, 0.1454], ["O", "4c", 0.4339, 0.25, 0.9305], ["O", "4c", 0.4659, 0.25, 0.6176], ["O", "8d", 0.2114, 0.0351, 0.9727]], "relaxed_in": "r²SCAN", "starting_structure": "a measured one from the Crystallography Open Database"}, "ground_state": {"method": "r²SCAN", "program": "dft", "energy_above_hull_meV_per_atom": 0, "magnetic_order": "none"}, "notes_on_the_results": {"notes": ["The crystal is so anisotropic that its polycrystal's shear modulus, and what follows from that, is only a rough guide. The stiffness against the strain ε₄ is so near zero that a small error could make the crystal unstable.", "With so soft a strain, the shear modulus, and all that follows from that, is rough."]}, "run_times": {"this_property": ["r²SCAN relaxation in a fixed cell for the elastic constants, 4 runs (40 atoms, 45 k-points): from 13 s (2 steps) to 50 s (6 steps) on 16 vCPUs, summing to 2.2 min.", "r²SCAN relaxation in a fixed cell for the elastic constants, 3 runs (40 atoms, 45 k-points): from 98 s (6 steps) to 2.1 min (7 steps) on 4 vCPUs, summing to 5.7 min.", "Together these used 58 vCPU-minutes."]}}